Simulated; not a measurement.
{"formula": "La3Zn8Al3", "space_group": "Immm", "property": "electric field gradients and quadrupole couplings", "method": {"name": "r²SCAN", "program": "dft", "known_error": "In our tests on 74 crystals, 83 quadrupole couplings of various elements lay typically 10% from the measured ones, and within 25% four times in five, though small ones can be far off."}, "notes": ["The gradients are for atoms at rest. Vzz is the tensor's principal value of largest size. A coupling is the size of eQVzz/h, for the isotope's tabulated quadrupole moment Q (Stone, IAEA, INDC(NDS)-0833, 2021). A site's number counts its element's sites in the structure's order."], "caution": "Some of these results are doubtful; see the notes after them.", "structure": {"cell": {"a": 4.385, "b": 9.638, "c": 13.079}, "sites": [["La", "2a", 0, 0, 0], ["La", "4i", 0, 0, 0.3047], ["Zn", "8l", 0, 0.2756, 0.1386], ["Zn", "8l", 0, 0.3638, 0.3385], ["Al", "2d", 0.5, 0, 0.5], ["Al", "4h", 0, 0.2114, 0.5]], "relaxed_in": "r²SCAN", "starting_structure": "a calculated one from the Alexandria database"}, "values": {"sites": {"La1": {"Vzz_1e21_V_per_m2": -3.49, "asymmetry": 0.97, "isotope": "139La", "quadrupole_coupling_size_MHz": 17.4, "highest_NQR_line_MHz": 3.35}, "La2": {"Vzz_1e21_V_per_m2": -6.38, "asymmetry": 0.47, "isotope": "139La", "quadrupole_coupling_size_MHz": 31.8, "highest_NQR_line_MHz": 6.65}, "Zn1": {"Vzz_1e21_V_per_m2": 3.28, "asymmetry": 0.49, "isotope": "67Zn", "quadrupole_coupling_size_MHz": 9.67, "highest_NQR_line_MHz": 2.78}, "Zn2": {"Vzz_1e21_V_per_m2": 1.79, "asymmetry": 0.28, "isotope": "67Zn", "quadrupole_coupling_size_MHz": 5.28, "highest_NQR_line_MHz": 1.56}, "Al1": {"Vzz_1e21_V_per_m2": -1.72, "asymmetry": 0.26, "Vzz_axis": "along c", "isotope": "27Al", "quadrupole_coupling_size_MHz": 6.09, "highest_NQR_line_MHz": 1.8}, "Al2": {"Vzz_1e21_V_per_m2": 1.41, "asymmetry": 0.19, "Vzz_axis": "along a", "isotope": "27Al", "quadrupole_coupling_size_MHz": 5.0, "highest_NQR_line_MHz": 1.49}}}, "ground_state": {"method": "r²SCAN", "program": "dft", "energy_above_hull_meV_per_atom": 60, "magnetic_order": "none"}, "notes_on_the_results": {"notes": ["By Löwdin's projections, Al1's p orbital along the axis of Vzz holds 0.98 electrons, and the two across it 0.76 each on average; Al2's p orbital along the axis of Vzz holds 0.92 electrons, and the two across it 0.99 each on average. These counts move charge from anions to cations, so they compare only between sites with like neighbours, and to about 0.03 electron. In our tests such counts followed large changes of a gradient, but not always those of about 10%.", "At La1, La2, Zn1 and Zn2, a coarser mesh of k-points may change the gradient by up to a quarter, or by 0.04 × 10²¹ V/m² where it is small.", "Where the asymmetry is near 1, Vzz's sign and axis say little."]}, "run_times": {"this_property": ["r²SCAN single point with electric field gradients, 2 runs (14 atoms): 14 s (324 k-points) and 22 s (675 k-points) on 16 vCPUs (AMD EPYC).", "r²SCAN single point (14 atoms, 324 k-points): 16 s on 16 vCPUs (AMD EPYC).", "Together these used 14 vCPU-minutes."]}}